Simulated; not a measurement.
{"formula": "BaBS3", "space_group": "P1", "property": "surface energy and band edges", "of": {"face": "(1 0 0)", "terminations": ["B, with S at 0.18 Å beneath it as cut", "S, with S at 0.15 Å and B at 0.61 Å beneath it as cut"]}, "method": {"name": "r²SCAN+rVV10 on a slab", "program": "dft"}, "notes": ["The cut breaks 12.0 Ba–S (3.11 to 3.64 Å) and 1.7 B–S (1.84 Å) bonds per nm², for the two new faces together.", "The slab's two sides differ, so its energy and stress are their means, and any pair of numbers is in the order of the terminations.", "The slab is bare and stoichiometric. A learned potential (PET-OMat) chose its cut.", "The remaining notes are on the crystal's structure and ground state.", "The gap in r²SCAN+rVV10 is typically 20 to 30% too narrow, by our tests."], "caution": "Some of these results are doubtful; see the notes after them.", "values": {"mean_surface_energy_J_per_m2": null, "ionisation_energy_eV": null, "electron_affinity_eV": null}, "structure": {"cell": {"a": 4.38, "b": 6.617, "c": 9.372, "alpha": 70.56, "beta": 78.41, "gamma": 89.7}, "sites": [["Ba", "1a", 0, 0, 0], ["Ba", "1a", 0.2081, 0.6814, 0.5655], ["B", "1a", 0.2783, 0.3272, 0.232], ["B", "1a", 0.5497, 0.592, 0.8777], ["S", "1a", 0.3848, 0.5874, 0.0752], ["S", "1a", 0.42, 0.0743, 0.2376], ["S", "1a", 0.5927, 0.3672, 0.8095], ["S", "1a", 0.638, 0.8687, 0.751], ["S", "1a", 0.8134, 0.6377, 0.3421], ["S", "1a", 0.9913, 0.3358, 0.3994]], "relaxed_in": "r²SCAN+rVV10", "starting_structure": "a calculated one from the Alexandria database", "slab": {"atoms": 50, "thickness_A": 21.4, "surface_cell": {"a": 6.62, "b": 9.37, "gamma": 70.6}}}, "ground_state": {"method": "r²SCAN+rVV10", "program": "dft", "energy_above_hull_meV_per_atom": 55, "magnetic_order": "none"}, "notes_on_the_results": {"notes": ["As cut, the slab has an electric field inside, from a polar cut or from charge that passes between its sides, and it wasn't relaxed. Another termination of this face needn't have one. Such a field tilts a slab's levels, and makes its energy depend on its thickness. So its figures are unreliable, and none is given as a value."], "on_the_method": {"known_error": "None applies, since it gives no value."}}, "run_times": {"this_property": ["The learned potential PET-OMat, first guess at the structure, which DFT may not use (10 atoms): 10 s on 4 vCPUs (Intel Xeon).", "The learned potential PET-OMat, screening and relaxations of candidate slabs, 6 runs (at most 128 atoms): from 63 s (1 face) to 7.0 min (15 faces) on 16 vCPUs, summing to 14 min.", "r²SCAN+rVV10 single point, 25 runs: from 11 s (20 atoms, 48 k-points) to 11 min (120 atoms, 24 k-points, cell with vacuum) on 16 vCPUs, summing to 52 min.", "r²SCAN+rVV10 single point, 5 runs (10 atoms): from 7 s to 18 s (both of those: 72 k-points) on 4 vCPUs, summing to 67 s.", "r²SCAN+rVV10 single point with band energies (10 atoms, 36 k-points, bands at 1 k-point): 12 s on 4 vCPUs (Intel Xeon).", "HSE06 single point with band energies (10 atoms, 36 k-points, bands at 3 k-points): 27 s on 16 vCPUs (Intel Xeon).", "Together these used 18 vCPU-hours.", "These runs were for 9 cuts of its faces together."]}}